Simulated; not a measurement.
{"formula": "Mg6RhPt2", "space_group": "P-3m1", "property": "electric field gradients and quadrupole couplings", "method": {"name": "r²SCAN", "program": "dft", "known_error": "These runs use's own PAW data, which differ from the ground state's."}, "notes": ["The gradients are for atoms at rest. Vzz is the tensor's principal value of largest size. A coupling is the size of eQVzz/h, for the isotope's tabulated quadrupole moment Q (Stone, IAEA, INDC(NDS)-0833, 2021). A site's number counts its element's sites in the structure's order.", "Spin–orbit coupling is left out, which can move the gradients at and beside Pt. In our tests it moved some heavy elements' by next to nothing, and Bi's in Bi₂Se₃ by over half.", "We haven't compared a gradient at Pt with measurement, so the known error doesn't cover it."], "caution": "Some of these results are doubtful; see the notes after them.", "structure": {"cell": {"a": 4.539, "c": 8.455}, "sites": [["Mg", "2c", 0, 0, 0.2974], ["Mg", "2d", "1/3", "2/3", 0.0868], ["Mg", "2d", "1/3", "2/3", 0.4333], ["Rh", "1a", 0, 0, 0], ["Pt", "2d", "1/3", "2/3", 0.7563]], "relaxed_in": "r²SCAN", "starting_structure": "a calculated one from the Alexandria database"}, "values": {"sites": {"Mg1": {"Vzz_1e21_V_per_m2": 1.17, "asymmetry": 0.0, "isotope": "25Mg", "quadrupole_coupling_size_MHz": 5.63, "highest_NQR_line_MHz": 1.69}, "Mg2": {"Vzz_1e21_V_per_m2": 0.71, "asymmetry": 0.0, "isotope": "25Mg", "quadrupole_coupling_size_MHz": 3.4, "highest_NQR_line_MHz": 1.02}, "Mg3": {"Vzz_1e21_V_per_m2": -1.17, "asymmetry": 0.0, "isotope": "25Mg", "quadrupole_coupling_size_MHz": 5.64, "highest_NQR_line_MHz": 1.69}, "Rh": {"Vzz_1e21_V_per_m2": 2.04, "asymmetry": 0.0}, "Pt": {"Vzz_1e21_V_per_m2": -3.14, "asymmetry": 0.0, "Vzz_axis": "along c (towards a neighbouring Mg)"}}}, "ground_state": {"method": "r²SCAN", "program": "dft", "energy_above_hull_meV_per_atom": 53, "magnetic_order": "none"}, "notes_on_the_results": {"notes": ["At Pt, a coarser mesh of k-points changes the gradient by 10%.", "By Löwdin's projections in the DFT code, Pt's d orbitals hold 9.45 electrons, and dxy + dx²−y² − (dxz + dyz)/2 − dz² is +0.03, with z along the axis of Vzz. These counts move charge from anions to cations, so they compare only between sites with like neighbours, and to about 0.03 electron. A positive imbalance makes Vzz more positive, but uneven p orbitals, which aren't counted, often outweigh it.", "The gradient at Pt is what is left of large parts that cancel.", "At Mg1, Mg2, Mg3 and Rh, a coarser mesh of k-points may change the gradient by up to a quarter, or by 0.04 × 10²¹ V/m² where it is small."]}, "run_times": {"this_property": ["r²SCAN single point with electric field gradients (9 atoms, 3,087 k-points): 1.8 min on 4 vCPUs (Intel Xeon).", "r²SCAN single point with electric field gradients on a coarser k-mesh as a check (9 atoms, 1,536 k-points): 24 s on 4 vCPUs (Intel Xeon).", "r²SCAN single point (9 atoms, 726 k-points): 14 s on 4 vCPUs (AMD EPYC).", "Together these used 9.8 vCPU-minutes."]}}